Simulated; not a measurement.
{"formula": "Ra2YCu2CoO7", "space_group": "Pmmm", "property": "band gap", "method": {"name": "HSE06, without phonons or spin–orbit coupling, but for the values that name the coupling", "program": "dft", "known_error": "In our tests on 44 magnetic insulators of 3d metals, HSE06 missed the measured gap, mostly an edge of absorption, by 0.7 eV on average, and was usually too wide."}, "notes": ["Whether the gap is direct is judged in the zone of the magnetic cell, which is twice as large as the crystal's primitive cell and folds its bands.", "HSE06 can hold up moments and open a false gap in a compound that is really a metal, as many with one d electron or a mixed valence are.", "That is with the moments along c, and is only an estimate, since a magnet's band edges may be other states in the two methods.", "The remaining notes are on the crystal's structure and ground state.", "Nearly all the compounds of Ra from which the hull is built are copies of like elements' compounds, so a missing competing phase is likelier than usual.", "r²SCAN binds monovalent Cu in oxides too weakly against divalent Cu and the metal, by about 0.1 eV for each Cu atom in our test against measurement. So it makes Cu₂O unstable against CuO and Cu, though the real one is stable.", "r²SCAN+U can choose the wrong magnetic order, or give one to a crystal that really has none."], "structure": {"cell": {"a": 3.88, "b": 3.879, "c": 12.103}, "sites": [["Ra", "2q", 0, 0, 0.312], ["Y", "1a", 0, 0, 0], ["Cu", "2t", 0.5, 0.5, 0.1297], ["Co", "1h", 0.5, 0.5, 0.5], ["O", "1d", 0.5, 0, 0.5], ["O", "2r", 0, 0.5, 0.1178], ["O", "2s", 0.5, 0, 0.117], ["O", "2t", 0.5, 0.5, 0.3517]], "relaxed_in": "r²SCAN+U (U = 2.3 eV on Co)", "starting_structure": "a guess, made by putting other elements into another crystal's structure, with its cell estimated from like compounds, by learned potentials and a fit to DFT's volumes"}, "values": {"band_gap_eV": 1.69, "gap_type": "direct", "least_direct_gap_eV": 1.69, "band_gap_with_spin_orbit_eV": 1.68, "sizes_of_the_largest_moments_within_atomic_spheres_μB": {"Co": 1.69, "Cu": 0.67}}, "ground_state": {"method": "r²SCAN+U", "program": "dft", "energy_above_hull_meV_per_atom": 38, "band_gap_eV": 0.34, "band_gap_with_spin_orbit_eV": 0.33, "magnetic_order": "antiferromagnetic"}, "notes_on_the_results": {"notes": ["The gap with spin–orbit coupling is HSE06's, less the 0.01 eV that the coupling takes from the gap in r²SCAN+U on this structure.", "The remaining notes are on the crystal's structure and ground state.", "Two compounds that might be among its lowest competing phases, Ra₁₄Y₇Cu₂₀O₄₂ (structure by analogy, space group P1, with 83 atoms in its primitive cell) and Ra₈Co₇O₂₁ (structure by analogy, space group Fdd2, with 72 atoms in its primitive cell), went uncalculated, so the energy above the hull may be too low."]}, "run_times": {"this_property": ["HSE06 single point with band energies (26 atoms, 9 k-points, bands at 3 k-points, spin-polarised): 83 s on 32 vCPUs (Intel Xeon)."]}}